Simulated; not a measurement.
{"formula": "YMn4Si2", "space_group": "Cmmm", "property": "altermagnetism and spin splitting", "method": {"name": "r²SCAN", "program": "dft", "known_error": "Its classing of a given order agreed with a second analysis for all 137 antiferromagnets in our tests, so it is as sure as the calculated order and structure."}, "notes": ["These values belong to the calculated collinear order, which may well not be the real one, and another order would have others.", "In the calculated order, spins are parallel out to 2.64 Å, and opposed in all of the Mn1–Mn2 pairs at 2.66 Å and in all at 2.79 Å. An element's sites are numbered as they come in the structure. The real crystal's pattern can be another.", "The remaining notes are on the crystal's structure and ground state.", "r²SCAN can give a metal moments that are too large, or that the real one lacks, and can choose the wrong order.", "r²SCAN's large moments on Mn made several metals' volumes over 5% too large in our tests."], "values": {"is_altermagnet": false, "largest_spin_moment_within_a_sphere_μB": 3.45}, "structure": {"cell": {"a": 3.895, "b": 14.029, "c": 3.99}, "sites": [["Y", "2a", 0, 0, 0], ["Mn", "4i", 0, 0.3134, 0], ["Mn", "4j", 0, 0.1883, 0.5], ["Si", "4j", 0, 0.4143, 0.5]], "relaxed_in": "r²SCAN", "starting_structure": "a calculated one, made by putting other elements into a structure from the Materials Project or the Crystallography Open Database and relaxing it with the learned potential PET-OMat"}, "ground_state": {"method": "r²SCAN", "program": "dft", "energy_above_hull_meV_per_atom": 52, "magnetic_order": "antiferromagnetic"}, "notes_on_the_results": {"notes": ["It isn't an altermagnet, since a translation takes one spin's atoms to the other's, which makes the two spins' bands the same at every k-point. None of the orders that were searched is one.", "The remaining notes are on the crystal's structure and ground state.", "The crystal lies 52 meV per atom above another structure of this formula, one built by analogy with a form of YRe₄Si₂, in space group P4_2/mnm."]}}